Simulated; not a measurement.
{"formula": "MgGa6Al5", "space_group": "C2/m", "property": "plasma frequency and Fermi velocity", "method": {"name": "r²SCAN", "program": "The DFT code and BoltzTraP2 26.3.1", "known_error": "In our tests on 28 metals, its plasma frequencies missed the measured ones by 13% in the median and were mostly too high, most of all in the magnets Fe and FeSn, at 1.7 and 2.6 times the measured."}, "notes": ["BoltzTraP2 interpolated the bands from 13622 irreducible k-points. The sums over the Fermi surface are at 300 K, without spin–orbit coupling. The plasma frequency is Drude's, unscreened. All electrons are taken to have one mean free path λ, which isn't calculated. Correlations that make electrons heavier are left out."], "structure": {"cell": {"a": 9.382, "b": 8.722, "c": 5.038, "beta": 99.82}, "sites": [["Mg", "2a", 0, 0, 0], ["Ga", "4i", 0.2498, 0, 0.745], ["Ga", "8j", 0.2506, 0.1683, 0.2519], ["Al", "2d", 0, 0.5, 0.5], ["Al", "4g", 0, 0.3381, 0], ["Al", "4h", 0, 0.1718, 0.5]], "relaxed_in": "r²SCAN", "starting_structure": "a calculated one from the Alexandria database"}, "values": {"plasma_frequency_eV": 9.75, "rms_fermi_velocity_1e5_m_per_s": 13.1, "resistivity_times_mean_free_path_1e-16_ohm_m2": 7.21, "lowest_plasma_frequency_eV": 9.41, "highest_plasma_frequency_eV": 10.26, "resistivity_times_mean_free_path_along_best_axis_1e-16_ohm_m2": 6.53, "resistivity_times_mean_free_path_along_worst_axis_1e-16_ohm_m2": 7.76}, "ground_state": {"method": "r²SCAN", "program": "dft", "energy_above_hull_meV_per_atom": 105, "magnetic_order": "none"}, "notes_on_the_results": {"notes": ["The plasma frequency is 10.26 eV at 13° from the normal to the bc plane, 9.55 at 13° from c and 9.41 along b, with a root mean square of 9.75. On their own k-mesh, these sums have 0.36 states per eV and atom at the Fermi level.", "The resistivity times λ is 6.53 × 10⁻¹⁶ Ω m² at 13° from the normal to the bc plane, 7.46 at 13° from c and 7.76 along b, with a harmonic mean of 7.21."]}, "run_times": {"this_property": ["r²SCAN single point with band energies, 20 runs (12 atoms, 252 k-points): from 9 s (bands at 115 k-points) to 48 s (bands at 1,946 k-points) on 16 vCPUs (AMD EPYC), summing to 9.3 min.", "BoltzTraP2, band interpolation and Boltzmann transport, 4 runs (12 atoms): from 30 s (9 bands, 115 irreducible k-points) to 46 s (10 bands, 2,211 irreducible k-points) on 4 vCPUs (Intel Xeon), summing to 2.5 min.", "BoltzTraP2, band interpolation and Boltzmann transport, 2 runs (12 atoms, 10 bands): 98 s (6,014 irreducible k-points) and 9.2 min (13,622 irreducible k-points) on 32 vCPUs (Intel Xeon).", "Together these used 8.4 vCPU-hours."]}}